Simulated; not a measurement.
{"formula": "Ru5Ir7", "space_group": "Cm", "property": "orbital make-up of the electronic states", "method": {"name": "r²SCAN, with Löwdin's projections of the states", "program": "our DFT code", "known_error": "In our tests on 61 crystals, our DFT code and VASP agreed within 0.05 eV on a centre and 1 point on a share nine times in ten, but another choice of orbitals often changes a share by 10 to 60% of itself, and typically moves a centre by 0.1 eV, or by 0.3 for an early metal's d and 0.7 for a metal's p."}, "notes": ["Our DFT code projects the states on free atoms' orbitals, made orthogonal by Löwdin's method, and our own script averages over energy, so counts and shares are approximate.", "A shell's centre is the mean energy of the middle 80% of its filled states, over all its element's atoms, and its marks are the means around their 10% and 90% points. Its count includes its share of the bonds, so a formally empty shell has one too.", "Energies are from the Fermi level, and states are counted down to −12 eV. A shell may have gaps between its marks, so its centre is a mean and needn't be a level. Weight in a distant band can pull a mark far out, and the centre too.", "Densities of states are of both spins, and are converged to about 5%, except beside narrow peaks and in dips. Those at the Fermi level are averaged over about 0.1 eV, so beside a steep edge they take in its tail.", "The rest of the states lies in shells that aren't named, such as most elements' outer s, or in no orbital, as between the atoms. Most metals' empty p shells aren't projected on, so their neighbours' counts and shares take in part of that weight.", "These states are calculated without spin–orbit coupling, which would split Ir 5d."], "structure": {"cell": {"a": 11.45, "b": 3.815, "c": 8.541, "beta": 116.53}, "sites": [["Ru", "2a", 0, 0, 0], ["Ru", "2a", 0.0819, 0, 0.7535], ["Ru", "2a", 0.169, 0, 0.5045], ["Ru", "2a", 0.4182, 0, 0.7535], ["Ru", "2a", 0.8333, 0, 0.5049], ["Ir", "2a", 0.2506, 0, 0.2564], ["Ir", "2a", 0.3352, 0, 0.0024], ["Ir", "2a", 0.5008, 0, 0.5057], ["Ir", "2a", 0.5847, 0, 0.254], ["Ir", "2a", 0.6641, 0, 0.0009], ["Ir", "2a", 0.7507, 0, 0.7516], ["Ir", "2a", 0.9176, 0, 0.2534]], "relaxed_in": "r²SCAN", "starting_structure": "a calculated one from the Alexandria database"}, "values": {"filled_shells": {"Ru 4d": {"electrons_per_atom": 7.1, "centre_eV": -3.29, "lower_mark_eV": -6.2, "upper_mark_eV": -0.7}, "Ir 5d": {"electrons_per_atom": 7.8, "centre_eV": -3.88, "lower_mark_eV": -6.6, "upper_mark_eV": -1.0}}, "states_at_the_fermi_level_per_eV_per_atom": 0.93, "mean_states_per_eV_per_atom_in_ranges_from_the_fermi_level": {"−1.5 to 0 eV": 1.0, "−0.3 to 0 eV": 0.85, "0 to 0.3 eV": 0.86, "0 to 1.5 eV": 1.12}, "shares_at_the_fermi_level_percent": {"Ir 5d": 49, "Ru 4d": 45, "the rest": 5}, "states_at_the_fermi_level_per_eV_per_atom_of_its_element": {"Ru 4d": 1.01, "Ir 5d": 0.78}}, "ground_state": {"method": "r²SCAN", "program": "our DFT code", "energy_above_hull_meV_per_atom": 22, "magnetic_order": "none"}, "notes_on_the_results": {"notes": ["Within 1.5 eV of the Fermi level the density of states, per eV and atom and averaged over about 0.1 eV, is highest (1.58) at +1.25 eV. Within 1.5 eV of the Fermi level it is lowest (0.83) at −0.05 eV."]}, "run_times": {"this_property": ["Our DFT code, r²SCAN single point with density of states (12 atoms, 10×10×10 k-mesh, 19×19×19 k-mesh for the density of states): 11 min on 16 vCPUs (AMD EPYC)."]}}